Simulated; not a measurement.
{"material": "amorphous Si₀.₈Sn₀.₂O₁.₂₂N₀.₅₂ on GaN", "family": "amorphous insulators on GaN and silicon carbide", "design": {"channel": "GaN", "host": "Si", "guest": "Sn", "share": 0.2, "nitrogen": 0.3}, "what": "one periodic stack of amorphous Si₀.₈Sn₀.₂O₁.₂₂N₀.₅₂ and GaN(0001), with two interfaces", "formula": "Ga120Sn9H18N146O60Si36", "method": "Quenched from the melt with the learned potential PET-MAD, and partly relaxed in r²SCAN with the channel's inner planes held. The barriers use this stack's line-up, HSE06 edges for the channel, and dielectric-dependent PBE0 edges for the vibrating glass. The channel is two mirrored halves, whose backs are capped with hydrogen and face each other across a gap.", "check_against_measurements": {"summary": "Barriers for holes were compared with 18 photoemission values from three groups, mostly of simple oxides on GaN. A change of insulator within one group's values was 0.63 eV off, against 1.03 eV for predicting no change, but among the metal oxides alone it was hardly better than predicting no change. Barriers for electrons failed the same check (1.6 eV off, no better than no change), and oxynitrides, the interface's own dipole and the other properties are unchecked.", "properties": {"barrier for holes": {"bar": "missed, with an error in a change of 0.63 eV, where 0.5 was allowed and predicting no change gives 1.03", "least_change_taken_as_resolved": "0.65 eV"}}, "failed": {"barrier for electrons": "an error in a change of 1.63 eV, against a bar of 0.50 and 1.60 for predicting no change"}}, "known_limit": "Against 12 measured cases on GaN and SiC, ten of this method's conduction edges were within about 0.8 eV, as often high as low. MgO's was about 3 eV too low, and that of an oxide of Al and Ti 1.5 eV too high. So a change in the barrier for electrons between insulators was no better than predicting none.", "caveats": ["By our own rule, a cell is partly crystallised if its cations' strongest Bragg peak is over half a perfect crystal's. Glassy ones have 0.15 to 0.4 of it, and some lie between.", "The hybrid's gaps of these glasses can miss those of real films by about 2 eV either way. Silica's is 9.9 eV against a measured 8.9 (Afanas'ev and Stesmans, 2000), and MgO's barriers on GaN are 2.3 eV for holes and 0.1 for electrons, against a measured 1.2 and 2.8 (Supardan and colleagues, 2019)."], "against_photoemission": "This very pair wasn't compared. In the check's SiO₂ on GaN, the barrier for holes is within 0.1 eV of the median of 2 series of measurements (whose values span 1.2 eV). Nitrogen moves the valence edge, and this design may miss by another amount.", "quench_ps": 13.8, "partly_crystallised": false, "strongest_bragg_peak_of_the_cations": 0.288, "barriers_ev": {"electrons": null, "holes": null}, "r2scan_gap_at_one_k_point_ev": 0.056, "largest_force_left_ev_angstrom": 0.128, "structure_from_learned_potential": {"lattice_angstrom": [[9.567, 5.524, 0.0], [-9.567, 5.524, 0.0], [0.0, 0.0, 47.885]], "sites_fractional": [["Ga", 0.9999, 0.4988, 0.5828], ["Ga", 0.1704, 0.8366, 0.5845], ["Ga", 0.9966, 0.0027, 0.5882], ["Ga", 0.1683, 0.332, 0.584], ["Ga", 0.3359, 0.6682, 0.587], ["Ga", 0.3342, 0.1681, 0.5859], ["Ga", 0.508, 0.5007, 0.5851], ["Ga", 0.6686, 0.8266, 0.5844], ["Ga", 0.5039, 0.9967, 0.5871], ["Ga", 0.6595, 0.3286, 0.5859], ["Ga", 0.8372, 0.6676, 0.5813], ["Ga", 0.8359, 0.1653, 0.5848], ["N", 0.1669, 0.6669, 0.5716], ["N", 0.3399, 0.0025, 0.5733], ["N", 0.1655, 0.1635, 0.5729], ["N", 0.3387, 0.5008, 0.573], ["N", 0.5016, 0.831, 0.573], ["N", 0.5002, 0.3313, 0.5715], ["N", 0.6698, 0.6637, 0.5692], ["N", 0.8317, 0.9991, 0.5722], ["N", 0.6689, 0.1673, 0.5731], ["N", 0.8294, 0.4932, 0.5726], ["N", 0.003, 0.8398, 0.5724], ["N", 0.9982, 0.3316, 0.5712], ["Ga", 0.1676, 0.6672, 0.5312], ["Ga", 0.335, 0.001, 0.532], ["Ga", 0.1663, 0.1656, 0.5319], ["Ga", 0.3347, 0.5008, 0.532], ["Ga", 0.4999, 0.8329, 0.532], ["Ga", 0.5001, 0.3334, 0.5313], ["Ga", 0.6661, 0.6661, 0.53], ["Ga", 0.8335, 0.9996, 0.5316], ["Ga", 0.6669, 0.1666, 0.5319], ["Ga", 0.8321, 0.4981, 0.5311], ["Ga", 0.001, 0.8358, 0.5315], ["Ga", 0.9995, 0.3326, 0.5308], ["N", 0.0, 0.5, 0.5183], ["N", 0.1667, 0.8333, 0.5183], ["N", 0.0, 0.0, 0.5183], ["N", 0.1667, 0.3333, 0.5183], ["N", 0.3333, 0.6667, 0.5183], ["N", 0.3333, 0.1667, 0.5183], ["N", 0.5, 0.5, 0.5183], ["N", 0.6667, 0.8333, 0.5183], ["N", 0.5, 0.0, 0.5183], ["N", 0.6667, 0.3333, 0.5183], ["N", 0.8333, 0.6667, 0.5183], ["N", 0.8333, 0.1667, 0.5183], ["Ga", 0.0, 0.5, 0.4775], ["Ga", 0.1667, 0.8333, 0.4775], ["Ga", 0.0, 0.0, 0.4775], ["Ga", 0.1667, 0.3333, 0.4775], ["Ga", 0.3333, 0.6667, 0.4775], ["Ga", 0.3333, 0.1667, 0.4775], ["Ga", 0.5, 0.5, 0.4775], ["Ga", 0.6667, 0.8333, 0.4775], ["Ga", 0.5, 0.0, 0.4775], ["Ga", 0.6667, 0.3333, 0.4775], ["Ga", 0.8333, 0.6667, 0.4775], ["Ga", 0.8333, 0.1667, 0.4775], ["N", 0.1667, 0.6667, 0.4641], ["N", 0.3333, 1.0, 0.4641], ["N", 0.1667, 0.1667, 0.4641], ["N", 0.3333, 0.5, 0.4641], ["N", 0.5, 0.8333, 0.4641], ["N", 0.5, 0.3333, 0.4641], ["N", 0.6667, 0.6667, 0.4641], ["N", 0.8333, 1.0, 0.4641], ["N", 0.6667, 0.1667, 0.4641], ["N", 0.8333, 0.5, 0.4641], ["N", 0.0, 0.8333, 0.4641], ["N", 1.0, 0.3333, 0.4641], ["Ga", 0.1667, 0.6667, 0.4232], ["Ga", 0.3333, 1.0, 0.4232], ["Ga", 0.1667, 0.1667, 0.4232], ["Ga", 0.3333, 0.5, 0.4232], ["Ga", 0.5, 0.8333, 0.4232], ["Ga", 0.5, 0.3333, 0.4232], ["Ga", 0.6667, 0.6667, 0.4232], ["Ga", 0.8333, 1.0, 0.4232], ["Ga", 0.6667, 0.1667, 0.4232], ["Ga", 0.8333, 0.5, 0.4232], ["Ga", 0.0, 0.8333, 0.4232], ["Ga", 1.0, 0.3333, 0.4232], ["N", 0.0, 0.5, 0.4099], ["N", 0.1667, 0.8333, 0.4099], ["N", 0.0, 0.0, 0.4099], ["N", 0.1667, 0.3333, 0.4099], ["N", 0.3333, 0.6667, 0.4099], ["N", 0.3333, 0.1667, 0.4099], ["N", 0.5, 0.5, 0.4099], ["N", 0.6667, 0.8333, 0.4099], ["N", 0.5, 0.0, 0.4099], ["N", 0.6667, 0.3333, 0.4099], ["N", 0.8333, 0.6667, 0.4099], ["N", 0.8333, 0.1667, 0.4099], ["Ga", 0.0, 0.5, 0.369], ["Ga", 0.1667, 0.8333, 0.369], ["Ga", 0.0, 0.0, 0.369], ["Ga", 0.1667, 0.3333, 0.369], ["Ga", 0.3333, 0.6667, 0.369], ["Ga", 0.3333, 0.1667, 0.369], ["Ga", 0.5, 0.5, 0.369], ["Ga", 0.6667, 0.8333, 0.369], ["Ga", 0.5, 0.0, 0.369], ["Ga", 0.6667, 0.3333, 0.369], ["Ga", 0.8333, 0.6667, 0.369], ["Ga", 0.8333, 0.1667, 0.369], ["N", 0.1667, 0.6667, 0.3556], ["N", 0.3333, 1.0, 0.3556], ["N", 0.1667, 0.1667, 0.3556], ["N", 0.3333, 0.5, 0.3556], ["N", 0.5, 0.8333, 0.3556], ["N", 0.5, 0.3333, 0.3556], ["N", 0.6667, 0.6667, 0.3556], ["N", 0.8333, 1.0, 0.3556], ["N", 0.6667, 0.1667, 0.3556], ["N", 0.8333, 0.5, 0.3556], ["N", 0.0, 0.8333, 0.3556], ["N", 1.0, 0.3333, 0.3556], ["H", 0.3333, 1.0, 0.3343], ["H", 0.1667, 0.1667, 0.3343], ["H", 0.3333, 0.5, 0.3343], ["H", 0.5, 0.8333, 0.3343], ["H", 0.6667, 0.6667, 0.3343], ["H", 0.6667, 0.1667, 0.3343], ["H", 0.8333, 0.5, 0.3343], ["H", 0.0, 0.8333, 0.3343], ["H", 1.0, 0.3333, 0.3343], ["Ga", 0.9967, 0.4978, 0.9997], ["Ga", 0.1659, 0.8384, 0.9978], ["Ga", 0.9962, 0.9962, 0.0002], ["Ga", 0.1569, 0.3294, 0.9957], ["Ga", 0.3321, 0.6681, 0.0047], ["Ga", 0.3326, 0.1654, 0.0053], ["Ga", 0.4989, 0.5042, 0.003], ["Ga", 0.6649, 0.8342, 0.9987], ["Ga", 0.5004, 0.0072, 0.0009], ["Ga", 0.6728, 0.344, 0.0006], ["Ga", 0.8365, 0.6697, 0.0003], ["Ga", 0.8267, 0.166, 0.0007], ["N", 0.1647, 0.6693, 0.0118], ["N", 0.3312, 0.9997, 0.015], ["N", 0.1656, 0.1686, 0.0121], ["N", 0.323, 0.4957, 0.0132], ["N", 0.4981, 0.8362, 0.0133], ["N", 0.4994, 0.335, 0.0134], ["N", 0.6696, 0.6717, 0.0137], ["N", 0.8312, 0.0013, 0.0127], ["N", 0.6662, 0.1722, 0.0144], ["N", 0.8369, 0.5046, 0.0148], ["N", 0.0015, 0.8329, 0.0142], ["N", 0.9968, 0.3302, 0.0133], ["Ga", 0.1649, 0.6672, 0.054], ["Ga", 0.3327, 0.9985, 0.0552], ["Ga", 0.1651, 0.1673, 0.054], ["Ga", 0.3306, 0.4979, 0.0545], ["Ga", 0.5012, 0.8345, 0.0546], ["Ga", 0.5013, 0.3339, 0.055], ["Ga", 0.6688, 0.6688, 0.0543], ["Ga", 0.833, 0.0003, 0.0538], ["Ga", 0.6672, 0.1676, 0.0546], ["Ga", 0.8342, 0.5008, 0.0547], ["Ga", 0.0005, 0.8328, 0.0542], ["Ga", 0.9999, 0.3328, 0.0538], ["N", 0.0, 0.5, 0.0676], ["N", 0.1667, 0.8333, 0.0676], ["N", 0.0, 0.0, 0.0676], ["N", 0.1667, 0.3333, 0.0676], ["N", 0.3333, 0.6667, 0.0676], ["N", 0.3333, 0.1667, 0.0676], ["N", 0.5, 0.5, 0.0676], ["N", 0.6667, 0.8333, 0.0676], ["N", 0.5, 0.0, 0.0676], ["N", 0.6667, 0.3333, 0.0676], ["N", 0.8333, 0.6667, 0.0676], ["N", 0.8333, 0.1667, 0.0676], ["Ga", 0.0, 0.5, 0.1085], ["Ga", 0.1667, 0.8333, 0.1085], ["Ga", 0.0, 0.0, 0.1085], ["Ga", 0.1667, 0.3333, 0.1085], ["Ga", 0.3333, 0.6667, 0.1085], ["Ga", 0.3333, 0.1667, 0.1085], ["Ga", 0.5, 0.5, 0.1085], ["Ga", 0.6667, 0.8333, 0.1085], ["Ga", 0.5, 0.0, 0.1085], ["Ga", 0.6667, 0.3333, 0.1085], ["Ga", 0.8333, 0.6667, 0.1085], ["Ga", 0.8333, 0.1667, 0.1085], ["N", 0.1667, 0.6667, 0.1218], ["N", 0.3333, 1.0, 0.1218], ["N", 0.1667, 0.1667, 0.1218], ["N", 0.3333, 0.5, 0.1218], ["N", 0.5, 0.8333, 0.1218], ["N", 0.5, 0.3333, 0.1218], ["N", 0.6667, 0.6667, 0.1218], ["N", 0.8333, 1.0, 0.1218], ["N", 0.6667, 0.1667, 0.1218], ["N", 0.8333, 0.5, 0.1218], ["N", 0.0, 0.8333, 0.1218], ["N", 1.0, 0.3333, 0.1218], ["Ga", 0.1667, 0.6667, 0.1627], ["Ga", 0.3333, 1.0, 0.1627], ["Ga", 0.1667, 0.1667, 0.1627], ["Ga", 0.3333, 0.5, 0.1627], ["Ga", 0.5, 0.8333, 0.1627], ["Ga", 0.5, 0.3333, 0.1627], ["Ga", 0.6667, 0.6667, 0.1627], ["Ga", 0.8333, 1.0, 0.1627], ["Ga", 0.6667, 0.1667, 0.1627], ["Ga", 0.8333, 0.5, 0.1627], ["Ga", 0.0, 0.8333, 0.1627], ["Ga", 1.0, 0.3333, 0.1627], ["N", 0.0, 0.5, 0.1761], ["N", 0.1667, 0.8333, 0.1761], ["N", 0.0, 0.0, 0.1761], ["N", 0.1667, 0.3333, 0.1761], ["N", 0.3333, 0.6667, 0.1761], ["N", 0.3333, 0.1667, 0.1761], ["N", 0.5, 0.5, 0.1761], ["N", 0.6667, 0.8333, 0.1761], ["N", 0.5, 0.0, 0.1761], ["N", 0.6667, 0.3333, 0.1761], ["N", 0.8333, 0.6667, 0.1761], ["N", 0.8333, 0.1667, 0.1761], ["Ga", 0.0, 0.5, 0.217], ["Ga", 0.1667, 0.8333, 0.217], ["Ga", 0.0, 0.0, 0.217], ["Ga", 0.1667, 0.3333, 0.217], ["Ga", 0.3333, 0.6667, 0.217], ["Ga", 0.3333, 0.1667, 0.217], ["Ga", 0.5, 0.5, 0.217], ["Ga", 0.6667, 0.8333, 0.217], ["Ga", 0.5, 0.0, 0.217], ["Ga", 0.6667, 0.3333, 0.217], ["Ga", 0.8333, 0.6667, 0.217], ["Ga", 0.8333, 0.1667, 0.217], ["N", 0.1667, 0.6667, 0.2303], ["N", 0.3333, 1.0, 0.2303], ["N", 0.1667, 0.1667, 0.2303], ["N", 0.3333, 0.5, 0.2303], ["N", 0.5, 0.8333, 0.2303], ["N", 0.5, 0.3333, 0.2303], ["N", 0.6667, 0.6667, 0.2303], ["N", 0.8333, 1.0, 0.2303], ["N", 0.6667, 0.1667, 0.2303], ["N", 0.8333, 0.5, 0.2303], ["N", 0.0, 0.8333, 0.2303], ["N", 1.0, 0.3333, 0.2303], ["H", 0.3333, 1.0, 0.2516], ["H", 0.1667, 0.1667, 0.2516], ["H", 0.3333, 0.5, 0.2516], ["H", 0.5, 0.8333, 0.2516], ["H", 0.6667, 0.6667, 0.2516], ["H", 0.6667, 0.1667, 0.2516], ["H", 0.8333, 0.5, 0.2516], ["H", 0.0, 0.8333, 0.2516], ["H", 1.0, 0.3333, 0.2516], ["Si", 0.3032, 0.4499, 0.7829], ["O", 0.4193, 0.1035, 0.6657], ["Si", 0.8781, 0.4164, 0.8935], ["O", 0.6539, 0.8629, 0.962], ["Si", 0.3976, 0.0866, 0.6999], ["O", 0.2217, 0.1296, 0.9426], ["O", 0.7231, 0.3619, 0.8805], ["O", 0.8519, 0.6583, 0.6211], ["N", 0.4441, 0.2308, 0.8725], ["O", 0.283, 0.9344, 0.7105], ["O", 0.7626, 0.9499, 0.6626], ["Si", 0.5789, 0.2147, 0.8863], ["O", 0.5015, 0.7078, 0.6633], ["Si", 0.6513, 0.6337, 0.7281], ["N", 0.7496, 0.9834, 0.8599], ["O", 0.1705, 0.8473, 0.6226], ["O", 0.0764, 0.3699, 0.7171], ["Sn", 0.5215, 0.0592, 0.7781], ["Si", 0.6171, 0.119, 0.8343], ["O", 0.3479, 0.9627, 0.9124], ["N", 0.1996, 0.8859, 0.9595], ["Si", 0.3627, 0.1402, 0.8417], ["O", 0.0236, 0.1963, 0.8456], ["N", 0.5617, 0.0712, 0.8687], ["Si", 0.1069, 0.9593, 0.9448], ["N", 0.5521, 0.5748, 0.8638], ["Si", 0.6957, 0.6472, 0.843], ["O", 0.8804, 0.5465, 0.9147], ["O", 0.6818, 0.7719, 0.8265], ["O", 0.1705, 0.3432, 0.8019], ["N", 0.7351, 0.6905, 0.6672], ["N", 0.2566, 0.4211, 0.8579], ["O", 0.126, 0.7204, 0.8797], ["N", 0.6451, 0.7702, 0.7117], ["O", 0.7549, 0.2735, 0.8309], ["N", 0.1754, 0.6539, 0.7244], ["N", 0.186, 0.5033, 0.6673], ["O", 0.5485, 0.0033, 0.6246], ["O", 0.8487, 0.1849, 0.7663], ["Si", 0.4695, 0.2416, 0.6461], ["O", 0.9849, 0.4528, 0.8678], ["N", 0.002, 0.1905, 0.6747], ["O", 0.7087, 0.1913, 0.67], ["O", 0.642, 0.5234, 0.9248], ["Si", 0.5481, 0.8187, 0.9362], ["O", 0.9802, 0.4542, 0.7587], ["N", 0.429, 0.5911, 0.8028], ["N", 0.9647, 0.0339, 0.7496], ["O", 0.2622, 0.9754, 0.8479], ["Si", 0.504, 0.5329, 0.9347], ["O", 0.6726, 0.9166, 0.7612], ["O", 0.821, 0.1598, 0.6266], ["O", 0.5022, 0.3644, 0.6684], ["Si", 0.1508, 0.4858, 0.6331], ["O", 0.4551, 0.847, 0.7268], ["N", 0.4253, 0.3983, 0.7782], ["N", 0.4936, 0.1626, 0.8188], ["O", 0.4886, 0.538, 0.9673], ["Si", 0.1765, 0.2839, 0.8322], ["O", 0.129, 0.3433, 0.6204], ["O", 0.1169, 0.2094, 0.9022], ["Sn", 0.932, 0.0557, 0.7099], ["N", 0.3615, 0.3937, 0.9212], ["Si", 0.7014, 0.1661, 0.7037], ["Si", 0.4207, 0.3571, 0.6978], ["Si", 0.6179, 0.8908, 0.7289], ["Si", 0.3408, 0.6687, 0.6596], ["O", 0.8545, 0.0036, 0.8025], ["O", 0.8037, 0.1943, 0.9603], ["N", 0.6888, 0.3581, 0.961], ["Si", 0.7613, 0.5126, 0.943], ["Sn", 0.3167, 0.8768, 0.8749], ["N", 0.6808, 0.2867, 0.7706], ["Si", 0.1334, 0.3548, 0.687], ["Sn", 0.4175, 0.6289, 0.845], ["N", 0.1066, 0.2973, 0.9564], ["O", 0.622, 0.2666, 0.6276], ["O", 0.3922, 0.7945, 0.9464], ["O", 0.9772, 0.0364, 0.6251], ["O", 0.2426, 0.4973, 0.7577], ["O", 0.697, 0.7842, 0.6193], ["N", 0.2941, 0.6434, 0.6249], ["Si", 0.9693, 0.3249, 0.9472], ["Si", 0.8306, 0.3133, 0.7546], ["O", 0.9965, 0.4682, 0.9621], ["N", 0.6075, 0.9889, 0.8143], ["Si", 0.8727, 0.7338, 0.6905], ["Si", 0.7301, 0.9424, 0.8258], ["Si", 0.3019, 0.7956, 0.7114], ["O", 0.357, 0.213, 0.6227], ["O", 0.28, 0.3579, 0.6911], ["Si", 0.6601, 0.7895, 0.6757], ["O", 0.5803, 0.51, 0.6204], ["N", 0.6725, 0.5461, 0.8131], ["Si", 0.6676, 0.145, 0.6384], ["O", 0.8412, 0.6949, 0.8597], ["O", 0.8438, 0.6452, 0.9627], ["Sn", 0.4056, 0.389, 0.8801], ["N", 0.5021, 0.0548, 0.9632], ["O", 0.801, 0.6501, 0.7192], ["N", 0.9287, 0.3204, 0.913], ["N", 0.732, 0.0378, 0.7118], ["Si", 0.1998, 0.2589, 0.9315], ["O", 0.3669, 0.2052, 0.7117], ["O", 0.2694, 0.2068, 0.8309], ["O", 0.5247, 0.4849, 0.7173], ["Si", 0.559, 0.558, 0.7888], ["Si", 0.6061, 0.9406, 0.8777], ["Sn", 0.9673, 0.7336, 0.8909], ["Si", 0.1201, 0.5031, 0.7392], ["Si", 0.84, 0.0344, 0.7698], ["O", 0.0108, 0.5061, 0.624], ["Si", 0.6472, 0.195, 0.9501], ["O", 0.983, 0.9503, 0.9639], ["O", 0.6075, 0.1921, 0.918], ["O", 0.5216, 0.6759, 0.9216], ["Sn", 0.0297, 0.687, 0.6413], ["Sn", 0.6671, 0.3624, 0.8076], ["O", 0.0339, 0.8952, 0.9144], ["Si", 0.7057, 0.655, 0.633], ["O", 0.6135, 0.9377, 0.9119], ["O", 0.5451, 0.1213, 0.7132], ["O", 0.9575, 0.9014, 0.693], ["O", 0.969, 0.6705, 0.6788], ["Si", 0.9017, 0.0824, 0.6478], ["O", 0.3231, 0.7834, 0.6769], ["O", 0.8039, 0.3061, 0.7206], ["N", 0.4412, 0.7935, 0.8681], ["Si", 0.3584, 0.9262, 0.9446], ["O", 0.6468, 0.6484, 0.7617], ["Sn", 0.0474, 0.3125, 0.8789]]}, "structure_after_r2scan": {"lattice_angstrom": [[9.567, 5.524, 0.0], [-9.567, 5.524, 0.0], [0.0, 0.0, 47.885]], "sites_fractional": [["Ga", 0.0, 0.4976, 0.5833], ["Ga", 0.1699, 0.8352, 0.5851], ["Ga", 0.9966, 0.0022, 0.5885], ["Ga", 0.1687, 0.3315, 0.5845], ["Ga", 0.3358, 0.6673, 0.5876], ["Ga", 0.3344, 0.167, 0.5864], ["Ga", 0.5079, 0.4996, 0.5855], ["Ga", 0.6687, 0.8254, 0.5848], ["Ga", 0.5046, 0.9961, 0.5876], ["Ga", 0.6597, 0.3277, 0.5864], ["Ga", 0.837, 0.6668, 0.5819], ["Ga", 0.836, 0.1644, 0.5855], ["N", 0.167, 0.6658, 0.5719], ["N", 0.3399, 0.0012, 0.5736], ["N", 0.166, 0.1631, 0.5731], ["N", 0.3389, 0.5001, 0.5731], ["N", 0.5018, 0.8303, 0.5733], ["N", 0.5006, 0.3303, 0.5717], ["N", 0.67, 0.6626, 0.5694], ["N", 0.8316, 0.9985, 0.5724], ["N", 0.6693, 0.1666, 0.5733], ["N", 0.8301, 0.4928, 0.5728], ["N", 0.0029, 0.8391, 0.5726], ["N", 0.9982, 0.3305, 0.5715], ["Ga", 0.1676, 0.6671, 0.5315], ["Ga", 0.335, 0.0008, 0.5324], ["Ga", 0.1663, 0.1656, 0.5322], ["Ga", 0.3348, 0.5007, 0.5323], ["Ga", 0.4999, 0.8328, 0.5323], ["Ga", 0.5002, 0.3333, 0.5315], ["Ga", 0.6663, 0.666, 0.5303], ["Ga", 0.8334, 0.9997, 0.5319], ["Ga", 0.667, 0.1666, 0.5322], ["Ga", 0.832, 0.498, 0.5314], ["Ga", 0.001, 0.8357, 0.5318], ["Ga", 0.9993, 0.3324, 0.5311], ["N", 0.0, 0.5, 0.5183], ["N", 0.1667, 0.8333, 0.5183], ["N", 0.0, 0.0, 0.5183], ["N", 0.1667, 0.3333, 0.5183], ["N", 0.3333, 0.6667, 0.5183], ["N", 0.3333, 0.1667, 0.5183], ["N", 0.5, 0.5, 0.5183], ["N", 0.6667, 0.8333, 0.5183], ["N", 0.5, 0.0, 0.5183], ["N", 0.6667, 0.3333, 0.5183], ["N", 0.8333, 0.6667, 0.5183], ["N", 0.8333, 0.1667, 0.5183], ["Ga", 0.0, 0.5, 0.4775], ["Ga", 0.1667, 0.8333, 0.4775], ["Ga", 0.0, 0.0, 0.4775], ["Ga", 0.1667, 0.3333, 0.4775], ["Ga", 0.3333, 0.6667, 0.4775], ["Ga", 0.3333, 0.1667, 0.4775], ["Ga", 0.5, 0.5, 0.4775], ["Ga", 0.6667, 0.8333, 0.4775], ["Ga", 0.5, 0.0, 0.4775], ["Ga", 0.6667, 0.3333, 0.4775], ["Ga", 0.8333, 0.6667, 0.4775], ["Ga", 0.8333, 0.1667, 0.4775], ["N", 0.1667, 0.6667, 0.4641], ["N", 0.3333, 1.0, 0.4641], ["N", 0.1667, 0.1667, 0.4641], ["N", 0.3333, 0.5, 0.4641], ["N", 0.5, 0.8333, 0.4641], ["N", 0.5, 0.3333, 0.4641], ["N", 0.6667, 0.6667, 0.4641], ["N", 0.8333, 1.0, 0.4641], ["N", 0.6667, 0.1667, 0.4641], ["N", 0.8333, 0.5, 0.4641], ["N", 0.0, 0.8333, 0.4641], ["N", 1.0, 0.3333, 0.4641], ["Ga", 0.1667, 0.6667, 0.4232], ["Ga", 0.3333, 1.0, 0.4232], ["Ga", 0.1667, 0.1667, 0.4232], ["Ga", 0.3333, 0.5, 0.4232], ["Ga", 0.5, 0.8333, 0.4232], ["Ga", 0.5, 0.3333, 0.4232], ["Ga", 0.6667, 0.6667, 0.4232], ["Ga", 0.8333, 1.0, 0.4232], ["Ga", 0.6667, 0.1667, 0.4232], ["Ga", 0.8333, 0.5, 0.4232], ["Ga", 0.0, 0.8333, 0.4232], ["Ga", 1.0, 0.3333, 0.4232], ["N", 0.0, 0.5, 0.4099], ["N", 0.1667, 0.8333, 0.4099], ["N", 0.0, 0.0, 0.4099], ["N", 0.1667, 0.3333, 0.4099], ["N", 0.3333, 0.6667, 0.4099], ["N", 0.3333, 0.1667, 0.4099], ["N", 0.5, 0.5, 0.4099], ["N", 0.6667, 0.8333, 0.4099], ["N", 0.5, 0.0, 0.4099], ["N", 0.6667, 0.3333, 0.4099], ["N", 0.8333, 0.6667, 0.4099], ["N", 0.8333, 0.1667, 0.4099], ["Ga", 0.0, 0.5, 0.369], ["Ga", 0.1667, 0.8333, 0.369], ["Ga", 0.0, 0.0, 0.369], ["Ga", 0.1667, 0.3333, 0.369], ["Ga", 0.3333, 0.6667, 0.369], ["Ga", 0.3333, 0.1667, 0.369], ["Ga", 0.5, 0.5, 0.369], ["Ga", 0.6667, 0.8333, 0.369], ["Ga", 0.5, 0.0, 0.369], ["Ga", 0.6667, 0.3333, 0.369], ["Ga", 0.8333, 0.6667, 0.369], ["Ga", 0.8333, 0.1667, 0.369], ["N", 0.1667, 0.6667, 0.3556], ["N", 0.3333, 1.0, 0.3556], ["N", 0.1667, 0.1667, 0.3556], ["N", 0.3333, 0.5, 0.3556], ["N", 0.5, 0.8333, 0.3556], ["N", 0.5, 0.3333, 0.3556], ["N", 0.6667, 0.6667, 0.3556], ["N", 0.8333, 1.0, 0.3556], ["N", 0.6667, 0.1667, 0.3556], ["N", 0.8333, 0.5, 0.3556], ["N", 0.0, 0.8333, 0.3556], ["N", 1.0, 0.3333, 0.3556], ["H", 0.3333, 1.0, 0.3343], ["H", 0.1667, 0.1667, 0.3343], ["H", 0.3333, 0.5, 0.3343], ["H", 0.5, 0.8333, 0.3343], ["H", 0.6667, 0.6667, 0.3343], ["H", 0.6667, 0.1667, 0.3343], ["H", 0.8333, 0.5, 0.3343], ["H", 0.0, 0.8333, 0.3343], ["H", 1.0, 0.3333, 0.3343], ["Ga", 0.9973, 0.4982, 0.9997], ["Ga", 0.1654, 0.8384, 0.9981], ["Ga", 0.9964, 0.9965, 0.0], ["Ga", 0.1572, 0.3297, 0.9958], ["Ga", 0.3335, 0.6698, 0.0032], ["Ga", 0.3328, 0.1652, 0.0043], ["Ga", 0.4981, 0.5039, 0.003], ["Ga", 0.6651, 0.8345, 0.9988], ["Ga", 0.5005, 0.0077, 0.0011], ["Ga", 0.6731, 0.3445, 0.0001], ["Ga", 0.8362, 0.6695, 0.0001], ["Ga", 0.8272, 0.1668, 0.0007], ["N", 0.1656, 0.6696, 0.0119], ["N", 0.3312, 0.0002, 0.0151], ["N", 0.1661, 0.1687, 0.0121], ["N", 0.3232, 0.4975, 0.0133], ["N", 0.4988, 0.8367, 0.0135], ["N", 0.4996, 0.3349, 0.0134], ["N", 0.669, 0.6713, 0.0137], ["N", 0.8314, 0.0018, 0.0127], ["N", 0.6669, 0.1733, 0.0145], ["N", 0.8372, 0.5048, 0.0147], ["N", 0.0008, 0.8328, 0.0143], ["N", 0.9972, 0.3306, 0.0135], ["Ga", 0.1654, 0.6673, 0.0537], ["Ga", 0.3326, 0.9989, 0.055], ["Ga", 0.1654, 0.1674, 0.0538], ["Ga", 0.3303, 0.4985, 0.0542], ["Ga", 0.5008, 0.8343, 0.0544], ["Ga", 0.501, 0.3335, 0.0547], ["Ga", 0.6687, 0.6687, 0.0541], ["Ga", 0.8331, 0.0004, 0.0537], ["Ga", 0.6673, 0.168, 0.0545], ["Ga", 0.8342, 0.5009, 0.0545], ["Ga", 0.0002, 0.8327, 0.0541], ["Ga", 0.9999, 0.3329, 0.0537], ["N", 0.0, 0.5, 0.0676], ["N", 0.1667, 0.8333, 0.0676], ["N", 0.0, 0.0, 0.0676], ["N", 0.1667, 0.3333, 0.0676], ["N", 0.3333, 0.6667, 0.0676], ["N", 0.3333, 0.1667, 0.0676], ["N", 0.5, 0.5, 0.0676], ["N", 0.6667, 0.8333, 0.0676], ["N", 0.5, 0.0, 0.0676], ["N", 0.6667, 0.3333, 0.0676], ["N", 0.8333, 0.6667, 0.0676], ["N", 0.8333, 0.1667, 0.0676], ["Ga", 0.0, 0.5, 0.1085], ["Ga", 0.1667, 0.8333, 0.1085], ["Ga", 0.0, 0.0, 0.1085], ["Ga", 0.1667, 0.3333, 0.1085], ["Ga", 0.3333, 0.6667, 0.1085], ["Ga", 0.3333, 0.1667, 0.1085], ["Ga", 0.5, 0.5, 0.1085], ["Ga", 0.6667, 0.8333, 0.1085], ["Ga", 0.5, 0.0, 0.1085], ["Ga", 0.6667, 0.3333, 0.1085], ["Ga", 0.8333, 0.6667, 0.1085], ["Ga", 0.8333, 0.1667, 0.1085], ["N", 0.1667, 0.6667, 0.1218], ["N", 0.3333, 1.0, 0.1218], ["N", 0.1667, 0.1667, 0.1218], ["N", 0.3333, 0.5, 0.1218], ["N", 0.5, 0.8333, 0.1218], ["N", 0.5, 0.3333, 0.1218], ["N", 0.6667, 0.6667, 0.1218], ["N", 0.8333, 1.0, 0.1218], ["N", 0.6667, 0.1667, 0.1218], ["N", 0.8333, 0.5, 0.1218], ["N", 0.0, 0.8333, 0.1218], ["N", 1.0, 0.3333, 0.1218], ["Ga", 0.1667, 0.6667, 0.1627], ["Ga", 0.3333, 1.0, 0.1627], ["Ga", 0.1667, 0.1667, 0.1627], ["Ga", 0.3333, 0.5, 0.1627], ["Ga", 0.5, 0.8333, 0.1627], ["Ga", 0.5, 0.3333, 0.1627], ["Ga", 0.6667, 0.6667, 0.1627], ["Ga", 0.8333, 1.0, 0.1627], ["Ga", 0.6667, 0.1667, 0.1627], ["Ga", 0.8333, 0.5, 0.1627], ["Ga", 0.0, 0.8333, 0.1627], ["Ga", 1.0, 0.3333, 0.1627], ["N", 0.0, 0.5, 0.1761], ["N", 0.1667, 0.8333, 0.1761], ["N", 0.0, 0.0, 0.1761], ["N", 0.1667, 0.3333, 0.1761], ["N", 0.3333, 0.6667, 0.1761], ["N", 0.3333, 0.1667, 0.1761], ["N", 0.5, 0.5, 0.1761], ["N", 0.6667, 0.8333, 0.1761], ["N", 0.5, 0.0, 0.1761], ["N", 0.6667, 0.3333, 0.1761], ["N", 0.8333, 0.6667, 0.1761], ["N", 0.8333, 0.1667, 0.1761], ["Ga", 0.0, 0.5, 0.217], ["Ga", 0.1667, 0.8333, 0.217], ["Ga", 0.0, 0.0, 0.217], ["Ga", 0.1667, 0.3333, 0.217], ["Ga", 0.3333, 0.6667, 0.217], ["Ga", 0.3333, 0.1667, 0.217], ["Ga", 0.5, 0.5, 0.217], ["Ga", 0.6667, 0.8333, 0.217], ["Ga", 0.5, 0.0, 0.217], ["Ga", 0.6667, 0.3333, 0.217], ["Ga", 0.8333, 0.6667, 0.217], ["Ga", 0.8333, 0.1667, 0.217], ["N", 0.1667, 0.6667, 0.2303], ["N", 0.3333, 1.0, 0.2303], ["N", 0.1667, 0.1667, 0.2303], ["N", 0.3333, 0.5, 0.2303], ["N", 0.5, 0.8333, 0.2303], ["N", 0.5, 0.3333, 0.2303], ["N", 0.6667, 0.6667, 0.2303], ["N", 0.8333, 1.0, 0.2303], ["N", 0.6667, 0.1667, 0.2303], ["N", 0.8333, 0.5, 0.2303], ["N", 0.0, 0.8333, 0.2303], ["N", 1.0, 0.3333, 0.2303], ["H", 0.3333, 1.0, 0.2516], ["H", 0.1667, 0.1667, 0.2516], ["H", 0.3333, 0.5, 0.2516], ["H", 0.5, 0.8333, 0.2516], ["H", 0.6667, 0.6667, 0.2516], ["H", 0.6667, 0.1667, 0.2516], ["H", 0.8333, 0.5, 0.2516], ["H", 0.0, 0.8333, 0.2516], ["H", 1.0, 0.3333, 0.2516], ["Si", 0.3057, 0.4432, 0.7835], ["O", 0.4199, 0.0989, 0.6662], ["Si", 0.8788, 0.4163, 0.8939], ["O", 0.6531, 0.8555, 0.962], ["Si", 0.3985, 0.0843, 0.7007], ["O", 0.2208, 0.1287, 0.9436], ["O", 0.7223, 0.361, 0.8819], ["O", 0.8503, 0.6563, 0.6215], ["N", 0.4434, 0.2245, 0.873], ["O", 0.2849, 0.9324, 0.7115], ["O", 0.7619, 0.9481, 0.6628], ["Si", 0.58, 0.2112, 0.8865], ["O", 0.5008, 0.7068, 0.6644], ["Si", 0.651, 0.6297, 0.7287], ["N", 0.7544, 0.982, 0.861], ["O", 0.1659, 0.843, 0.6231], ["O", 0.0826, 0.3679, 0.718], ["Sn", 0.5257, 0.0491, 0.7789], ["Si", 0.6187, 0.1191, 0.8347], ["O", 0.3483, 0.9558, 0.9128], ["N", 0.1995, 0.8854, 0.9599], ["Si", 0.3624, 0.1337, 0.8421], ["O", 0.0211, 0.1909, 0.8456], ["N", 0.5644, 0.0684, 0.8691], ["Si", 0.1066, 0.9581, 0.9449], ["N", 0.5518, 0.57, 0.8646], ["Si", 0.6947, 0.6429, 0.8433], ["O", 0.8805, 0.5467, 0.915], ["O", 0.6799, 0.7693, 0.828], ["O", 0.1718, 0.336, 0.8022], ["N", 0.734, 0.6886, 0.6677], ["N", 0.2541, 0.4134, 0.8584], ["O", 0.1267, 0.7167, 0.8814], ["N", 0.647, 0.7678, 0.7125], ["O", 0.7535, 0.2759, 0.8321], ["N", 0.1776, 0.6523, 0.7262], ["N", 0.1836, 0.501, 0.6679], ["O", 0.5498, 0.0028, 0.625], ["O", 0.8513, 0.1807, 0.7673], ["Si", 0.4695, 0.2368, 0.6468], ["O", 0.9851, 0.4497, 0.8682], ["N", 0.0025, 0.1876, 0.6755], ["O", 0.7105, 0.1905, 0.6707], ["O", 0.6391, 0.5221, 0.9251], ["Si", 0.5449, 0.8132, 0.9367], ["O", 0.9851, 0.4491, 0.76], ["N", 0.429, 0.5861, 0.8036], ["N", 0.9688, 0.0306, 0.7504], ["O", 0.2623, 0.9689, 0.8487], ["Si", 0.4977, 0.5256, 0.9345], ["O", 0.6749, 0.9145, 0.7617], ["O", 0.8216, 0.159, 0.627], ["O", 0.5048, 0.3605, 0.6689], ["Si", 0.1507, 0.4844, 0.6337], ["O", 0.4565, 0.8441, 0.727], ["N", 0.4278, 0.3925, 0.779], ["N", 0.4928, 0.1579, 0.819], ["O", 0.4792, 0.5255, 0.9672], ["Si", 0.1751, 0.2773, 0.8326], ["O", 0.1293, 0.3426, 0.6207], ["O", 0.1064, 0.2016, 0.9032], ["Sn", 0.9321, 0.0522, 0.711], ["N", 0.3574, 0.387, 0.9206], ["Si", 0.7035, 0.1653, 0.7046], ["Si", 0.4213, 0.3546, 0.698], ["Si", 0.619, 0.8883, 0.7295], ["Si", 0.3394, 0.6663, 0.6605], ["O", 0.8564, 0.9968, 0.8031], ["O", 0.8039, 0.1941, 0.9609], ["N", 0.6902, 0.3579, 0.9607], ["Si", 0.7604, 0.5125, 0.9425], ["Sn", 0.3174, 0.8701, 0.8752], ["N", 0.6838, 0.2824, 0.771], ["Si", 0.1348, 0.3526, 0.6875], ["Sn", 0.4185, 0.624, 0.8452], ["N", 0.1063, 0.2967, 0.9567], ["O", 0.6222, 0.2641, 0.6282], ["O", 0.3924, 0.7927, 0.9488], ["O", 0.9767, 0.0356, 0.6252], ["O", 0.2488, 0.4951, 0.7583], ["O", 0.6947, 0.7818, 0.6197], ["N", 0.2952, 0.641, 0.6255], ["Si", 0.9697, 0.3249, 0.9473], ["Si", 0.8346, 0.3098, 0.7556], ["O", 0.9974, 0.468, 0.9624], ["N", 0.615, 0.9917, 0.8148], ["Si", 0.8717, 0.7312, 0.6912], ["Si", 0.7334, 0.9416, 0.8267], ["Si", 0.3022, 0.7925, 0.7124], ["O", 0.3574, 0.2082, 0.6232], ["O", 0.284, 0.3597, 0.6902], ["Si", 0.6601, 0.7884, 0.6765], ["O", 0.5784, 0.5086, 0.6208], ["N", 0.671, 0.5415, 0.8137], ["Si", 0.6687, 0.1436, 0.6393], ["O", 0.8416, 0.6929, 0.8599], ["O", 0.8413, 0.6442, 0.9627], ["Sn", 0.4051, 0.3829, 0.8797], ["N", 0.5016, 0.0555, 0.9636], ["O", 0.8006, 0.6464, 0.7197], ["N", 0.9277, 0.319, 0.9134], ["N", 0.7315, 0.0344, 0.712], ["Si", 0.1965, 0.2553, 0.9315], ["O", 0.363, 0.2011, 0.7115], ["O", 0.2673, 0.1996, 0.8322], ["O", 0.5247, 0.4808, 0.7178], ["Si", 0.5588, 0.5534, 0.7893], ["Si", 0.6073, 0.9368, 0.878], ["Sn", 0.9694, 0.7357, 0.8906], ["Si", 0.1247, 0.4998, 0.7403], ["Si", 0.8431, 0.0304, 0.7705], ["O", 0.011, 0.5051, 0.6243], ["Si", 0.6474, 0.194, 0.9501], ["O", 0.9819, 0.948, 0.964], ["O", 0.6082, 0.1852, 0.9182], ["O", 0.5111, 0.6681, 0.9223], ["Sn", 0.0266, 0.6837, 0.6421], ["Sn", 0.6639, 0.3576, 0.8072], ["O", 0.036, 0.8961, 0.9145], ["Si", 0.7038, 0.6533, 0.6336], ["O", 0.6096, 0.9302, 0.9123], ["O", 0.5477, 0.1246, 0.7138], ["O", 0.9567, 0.8987, 0.6931], ["O", 0.9674, 0.6656, 0.6796], ["Si", 0.9027, 0.0808, 0.6486], ["O", 0.3195, 0.7796, 0.6777], ["O", 0.8092, 0.3037, 0.7214], ["N", 0.443, 0.7902, 0.8677], ["Si", 0.3582, 0.9243, 0.9451], ["O", 0.6462, 0.6445, 0.7622], ["Sn", 0.0433, 0.306, 0.8789]]}, "definitions": "The barrier for holes is the channel's valence edge less the insulator's, and that for electrons is the insulator's conduction edge less the channel's. By our own rule, the glass's valence edge passes over one filled level for every 20 anions, which in oxides usually puts it 0.2 to 0.7 eV under the highest, and with nitrogen can put it further. Its conduction edge passes over up to as many empty levels that are spread over fewer than ten atoms.", "notes_on_the_results": {"why_null": "Most of this design's stacks have no gap, so charge can cross their interfaces and pin the line-up. The mean barriers are left null, as are those of each stack with no gap."}, "run_times": ["r²SCAN and HSE06 on the channel's crystal (4 atoms): 11 s on 16 vCPUs (Intel Xeon).", "melt, quench and vibrations of the glass with PET-MAD, 6 runs (123 atoms): 2,297 to 3,417 s each on 4 vCPUs (AMD EPYC).", "r²SCAN relaxation of the glass in the DFT code, 4 runs (123 atoms): 362 to 623 s each on 16 vCPUs (Intel Xeon).", "levels of the glass in the DFT code, once with HSE06 and twice with dielectric-dependent PBE0, 4 runs (123 atoms): 435 to 542 s each on 16 vCPUs (Intel Xeon).", "r²SCAN relaxation of the glass in the DFT code, with no result, 2 runs: 536 to 1,487 s each on 16 vCPUs (Intel Xeon).", "melt and quench of the insulator on the channel with PET-MAD, 10 runs (299 atoms): 1,091 to 2,646 s each on 16 vCPUs (AMD EPYC, Intel Xeon).", "r²SCAN relaxation of the stack in the DFT code, 10 runs (389 atoms): 500 to 1,036 s each on 16 vCPUs (Intel Xeon)."]}